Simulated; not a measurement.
{"formula": "Cr3Rh4Ga", "space_group": "I4/mmm", "property": "plasma frequency and Fermi velocity", "method": {"name": "r²SCAN", "program": "The DFT code and BoltzTraP2 26.3.1", "known_error": "In our tests on 28 metals, its plasma frequencies missed the measured ones by 13% in the median and were mostly too high, most of all in the magnets Fe and FeSn, at 1.7 and 2.6 times the measured."}, "notes": ["BoltzTraP2 interpolated the bands from 4032 irreducible k-points. The sums over the Fermi surface are at 300 K, without spin–orbit coupling. The plasma frequency is Drude's, unscreened. All electrons are taken to have one mean free path λ, which isn't calculated. Correlations that make electrons heavier are left out.", "These are the figures of the magnetic order that is given, and can change much with that order.", "The remaining notes are on the crystal's structure and ground state.", "r²SCAN puts the magnetic metals Cr, Fe and Co too low in energy beside many of their compounds, so one that has been made can seem unstable, most of all where that element is among its competing phases.", "r²SCAN can give a metal moments that are too large, or that the real one lacks, and can choose the wrong order.", "r²SCAN's large moments on Cr made several metals' volumes over 5% too large in our tests."], "structure": {"cell": {"a": 3.93, "c": 14.105}, "sites": [["Cr", "2a", 0, 0, 0], ["Cr", "4e", 0, 0, 0.2521], ["Rh", "8g", 0, 0.5, 0.1235], ["Ga", "2b", 0, 0, 0.5]], "relaxed_in": "r²SCAN", "starting_structure": "a calculated one from the Alexandria database"}, "values": {"plasma_frequency_eV": 3.51, "rms_fermi_velocity_1e5_m_per_s": 2.48, "resistivity_times_mean_free_path_1e-16_ohm_m2": 12.5, "lowest_plasma_frequency_eV": 2.7, "highest_plasma_frequency_eV": 3.85, "resistivity_times_mean_free_path_along_best_axis_1e-16_ohm_m2": 10.5, "resistivity_times_mean_free_path_along_worst_axis_1e-16_ohm_m2": 19.8}, "ground_state": {"method": "r²SCAN", "program": "dft", "energy_above_hull_meV_per_atom": 29, "magnetic_order": "antiferromagnetic"}, "notes_on_the_results": {"notes": ["The plasma frequency is 3.85 eV in the ab plane and 2.70 along c, with a root mean square of 3.51. On their own k-mesh, these sums have 1.05 states per eV and atom at the Fermi level.", "The resistivity times λ is 10.5 × 10⁻¹⁶ Ω m² in the ab plane and 19.8 along c, with a harmonic mean of 12.5."]}, "run_times": {"this_property": ["r²SCAN single point with band energies, 27 runs (16 atoms, 400 k-points, spin-polarised): from 15 s (bands at 45 k-points) to 72 s (bands at 336 k-points) on 16 vCPUs, summing to 24 min.", "BoltzTraP2, band interpolation and Boltzmann transport, 5 runs (16 atoms, 34 bands): from 7 s (45 irreducible k-points) to 37 s (1,500 irreducible k-points) on 4 vCPUs (AMD EPYC), summing to 72 s.", "BoltzTraP2, band interpolation and Boltzmann transport (16 atoms, 34 bands, 4,032 irreducible k-points): 2.5 min on 32 vCPUs (AMD EPYC).", "Together these used 7.8 vCPU-hours."]}}